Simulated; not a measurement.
{"formula": "SbTeI", "space_group": "C2/m", "property": "relaxed structure and ground state", "method": {"name": "vdW-DF2", "program": "VASP 6.6.1", "in_general": "The crystal is relaxed with density functional theory in VASP, a plane-wave PAW code, using vdW-DF2, a nonlocal van der Waals functional, with spin. DFT starts from a learned potential's guess (PET-MAD or PET-OMat) where that lies near the starting structure, and from the starting structure too where the guess goes far. A few collinear magnetic orders are tried wherever a moment survives, and the relaxation keeps the starting symmetry unless such an order lowers it. All this is at 0 K, for perfectly ordered crystals, without zero-point energy, spin–orbit coupling or a Hubbard U. VASP gives the energies, forces and stresses, and our own optimiser moves the atoms and the cell, with the stress corrected for the finite cutoff.", "caveats": ["Spin–orbit coupling, which is left out, may narrow this gap. In our tests on 207 iodides, pooled over methods from PBE and r²SCAN to hybrids and G₀W₀, it took 0.2 eV off the gap in the median, and up to 0.5.", "It is sometimes given in P-1, a subgroup of this structure's C2/m."]}, "values": {"volume_Å3_per_atom": 41.66, "density_g_per_cm3": 5.0, "formation_energy_eV_per_atom": -0.231, "band_gap_eV": 0.86, "least_direct_gap_eV": 1.0, "magnetic_order": "none"}, "structure": {"cell": {"a": 14.418, "b": 4.472, "c": 9.859, "beta": 128.14}, "sites": [["Sb", "4i", 0.1334, 0, 0.2657], ["Te", "4i", 0.1791, 0, 0.6009], ["I", "4i", 0.4198, 0, 0.1373]], "relaxed_in": "vdW-DF2", "starting_structure": "a measured one from the Crystallography Open Database", "before_relaxation": {"space_group": "C2/m", "cell": {"a": 13.676, "b": 4.228, "c": 9.194, "beta": 128.59}, "sites": [["Sb", "4i", 0.1342, 0, 0.2534], ["Te", "4i", 0.174, 0, 0.5944], ["I", "4i", 0.4184, 0, 0.1365]]}}, "measured": ["Measured at an unlisted temperature: a = 13.676 Å, b = 4.228 Å, c = 9.194 Å and β = 128.59° (Ibanez et al., Journal of Solid State Chemistry, 1983; COD 1008205). The relaxed volume is 20.3% larger. In the measured cell, the relaxed fractional coordinates put every atom within 0.12 Å of its measured place."], "notes_on_the_results": {"notes": ["Relaxed SbTeI: space group C2/m, 6 atoms in the primitive cell, 41.66 Å³ per atom, 5.00 g/cm³", "Neighbours: Sb has 3 Te (1 at 2.94 and 2 at 3.11 Å) and 2 I at 3.36 Å [SbTe₃I₂ square pyramid]. Te has 3 Sb (1 at 2.94 and 2 at 3.11 Å). I has 2 Sb at 3.36 Å (84° apart).", "The strongest bonds, judged by their lengths, form chains, and the shortest contact between those is Te–I at 4.16 Å.", "DFT ends in this structure both from the starting structure and from a learned potential's guess.", "Formation energy: −0.231 eV per atom, from rhombohedral Sb (space group R-3m), trigonal Te (space group P3_121) and solid I₂ (space group Cmce).", "Magnetism: no moments survive from a start with parallel spins.", "Band gap (vdW-DF2): 0.86 eV, indirect, from a point near k = (0.05, 0.21, 0.4) to the zone-boundary point k = (1, 0, −0.5). The least direct gap is 1.00 eV, at the zone-boundary point k = (1, 0, −0.5). Spin–orbit coupling, which is left out, may narrow this gap. In our tests on 207 iodides, pooled over methods from PBE and r²SCAN to hybrids and G₀W₀, it took 0.2 eV off the gap in the median, and up to 0.5. Here k is in the reciprocal axes of the conventional cell."]}, "run_times": {"this_calculation": ["VASP, vdW-DF2 single point, 2 runs (6 atoms, 24 k-points, spin-polarised, light settings): 35 to 37 s each on 16 vCPUs (AMD EPYC).", "The learned potential PET-OMat, finite-difference Hessian to precondition DFT's relaxation, 6 runs (6 atoms): 8 to 10 s each on 4 vCPUs (AMD EPYC), summing to 55 s.", "VASP, vdW-DF2 relaxation, 6 runs (6 atoms): from 1.9 min to 3.4 min (both of those: 24 k-points, 6 steps) on 16 vCPUs (AMD EPYC), summing to 17 min.", "VASP, vdW-DF2 single point with band energies (6 atoms, 45 k-points, bands at 214 k-points): 2.6 min on 16 vCPUs (AMD EPYC).", "Together these used 5.5 vCPU-hours."]}}